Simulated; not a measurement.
{"material": "amorphous Al₀.₇Ta₀.₃O₁.₈ on Si", "family": "amorphous insulators on silicon, germanium and other cubic channels", "design": {"channel": "Si", "host": "Al", "guest": "Ta", "share": 0.3, "nitrogen": 0}, "what": "one cell of amorphous Al₀.₇Ta₀.₃O₁.₈", "formula": "Al28Ta12O72", "method": "Quenched from the melt with the learned potential PET-MAD, which also gave the vibrations, and relaxed with its cell in r²SCAN (our DFT code). The gap with vibrations is from one snapshot, so its difference from the gap at rest is noisy. A gap is at Γ. It passes over one filled level for every 20 anions, and up to as many empty ones that are spread over fewer than ten atoms. The number of empty levels that are passed over is 1 in r²SCAN, 1 in HSE06, and in dielectric-dependent PBE0 1 at rest and 2 in the snapshot. So those four gaps may not all end on the same level. With 1 empty level passed over in each, and the same filled ones, the gaps would be 4.44, 5.59, 7.15 and 6.58 eV. Our DFT code is version 0.2.0, and VASP is version 6.6.1, in our patched build r10. PET-MAD gives forces in two ways, as the gradient of its energy and by a quicker direct prediction, which needn't agree with it. This cell was quenched with the gradient, and the glasses in the method's own check against measurements with the direct forces. The optical permittivity is from r²SCAN in VASP.", "check_against_measurements": {"summary": "This method failed its check, against internal photoemission from one group on 12 channels and photoemission from seven groups on silicon. Between channels, a change in the insulator's conduction edge over the channel's valence edge was 0.68 eV off (root mean square), where 0.5 was allowed and predicting no change gives 0.70. A change of insulator was 0.69 eV off for electrons, against 0.64, and 0.87 for holes, against 0.92. Without silica, both were about twice as far off as predicting no change. Against internal photoemission, the conduction edges of insulators other than silica lay 0.5 eV too low on silicon, on average, and 0.5 eV too high on germanium. Barriers for holes were 0.7 eV too high on average, and Al₂O₃'s and HfO₂'s on silicon 0.9 to 2.3 eV too high. Nine of the alloy channels weren't compared, SiGe among them. The channel's gap, which the barrier for electrons subtracts, is unchecked, as are the density, the permittivity and the bonds.", "properties": {}}, "caveats": ["By our own rule, a cell is partly crystallised if its cations' strongest Bragg peak is over half a perfect crystal's. Glassy ones have 0.15 to 0.4 of it, and some lie between.", "The hybrid's gaps of these glasses can miss those of real films by about 2 eV either way. Silica's is 9.9 eV against a measured 8.9 (Afanas'ev and Stesmans, 2000)."], "quench_ps": 13.8, "partly_crystallised": false, "density_g_cm3": 4.517, "optical_permittivity_zz": 3.037, "gap_ev": {"r2scan": 4.438, "hse06": 5.591, "dielectric_dependent_pbe0": 7.149, "dielectric_dependent_pbe0_with_vibrations": 6.743}, "cations": {"Al": {"anions_around": 4.321, "median_bond_angstrom": 1.783}, "Ta": {"anions_around": 5.583, "median_bond_angstrom": 1.976}}, "largest_force_left_ev_angstrom": 0.028, "structure_from_learned_potential": {"lattice_angstrom": [[11.461, 0.0, 0.0], [0.0, 11.461, 0.0], [0.0, 0.0, 11.461]], "sites_fractional": [["Ta", 0.985, 0.4207, 0.0914], ["Al", 0.8958, 0.7011, 0.7655], ["O", 0.8244, 0.178, 0.9928], ["Al", 0.5505, 0.7721, 0.0865], ["O", 0.4853, 0.5141, 0.8396], ["O", 0.0782, 0.1651, 0.5439], ["Ta", 0.0094, 0.0695, 0.4114], ["Ta", 0.8281, 0.1619, 0.166], ["Ta", 0.0016, 0.222, 0.6853], ["O", 0.0783, 0.8306, 0.1163], ["Al", 0.9945, 0.7878, 0.2572], ["O", 0.6721, 0.82, 0.006], ["O", 0.3575, 0.7689, 0.7973], ["O", 0.3506, 0.8089, 0.3345], ["O", 0.3452, 0.9483, 0.9252], ["O", 0.5597, 0.6303, 0.1428], ["O", 0.1014, 0.3211, 0.0544], ["O", 0.4733, 0.0675, 0.7627], ["O", 0.3064, 0.5514, 0.199], ["Ta", 0.3308, 0.3308, 0.5131], ["O", 0.7358, 0.0044, 0.1632], ["O", 0.2161, 0.7356, 0.5269], ["O", 0.0539, 0.6533, 0.7254], ["Ta", 0.1081, 0.9982, 0.1584], ["O", 0.8649, 0.7833, 0.1815], ["Al", 0.1569, 0.5755, 0.2011], ["O", 0.9246, 0.7227, 0.9127], ["O", 0.4745, 0.7199, 0.5414], ["O", 0.0631, 0.5464, 0.4979], ["O", 0.1802, 0.8687, 0.7338], ["O", 0.9525, 0.0562, 0.1405], ["Al", 0.1016, 0.6871, 0.448], ["Ta", 0.8065, 0.279, 0.4702], ["Al", 0.3773, 0.1862, 0.7248], ["O", 0.4918, 0.38, 0.1474], ["O", 0.1118, 0.6861, 0.2936], ["Al", 0.3536, 0.0645, 0.0261], ["Al", 0.5625, 0.2593, 0.0873], ["O", 0.7337, 0.7452, 0.7698], ["Al", 0.606, 0.0157, 0.7038], ["Al", 0.1973, 0.7117, 0.7569], ["Ta", 0.4654, 0.523, 0.2175], ["O", 0.3588, 0.923, 0.5738], ["O", 0.6604, 0.2467, 0.3993], ["O", 0.278, 0.3145, 0.6796], ["O", 0.8766, 0.3269, 0.1708], ["Al", 0.0471, 0.7242, 0.9992], ["O", 0.0308, 0.9497, 0.5366], ["O", 0.412, 0.4627, 0.5757], ["Al", 0.7411, 0.86, 0.8703], ["Al", 0.0624, 0.4254, 0.3999], ["O", 0.7289, 0.0043, 0.7956], ["O", 0.1808, 0.7279, 0.9218], ["O", 0.8636, 0.2176, 0.7922], ["Al", 0.3153, 0.7978, 0.9443], ["Al", 0.5726, 0.3887, 0.8483], ["O", 0.0601, 0.5839, 0.0765], ["Al", 0.1579, 0.0874, 0.8591], ["Al", 0.6149, 0.7484, 0.6461], ["O", 0.0104, 0.046, 0.7782], ["Al", 0.3501, 0.7963, 0.4843], ["O", 0.4325, 0.2929, 0.391], ["O", 0.9228, 0.8356, 0.6805], ["O", 0.7141, 0.414, 0.796], ["O", 0.1233, 0.0316, 0.9972], ["O", 0.3998, 0.1789, 0.5659], ["O", 0.105, 0.2336, 0.8269], ["O", 0.072, 0.4572, 0.2514], ["O", 0.1177, 0.1151, 0.2928], ["O", 0.2647, 0.5785, 0.7151], ["Al", 0.011, 0.5322, 0.6429], ["Al", 0.8559, 0.0734, 0.8707], ["O", 0.8693, 0.1732, 0.5753], ["O", 0.738, 0.3882, 0.5645], ["O", 0.7176, 0.8052, 0.5424], ["O", 0.5277, 0.8975, 0.1744], ["O", 0.2893, 0.9895, 0.1534], ["Al", 0.1935, 0.2996, 0.9365], ["O", 0.6371, 0.3117, 0.9649], ["Al", 0.735, 0.4962, 0.669], ["Al", 0.5854, 0.0423, 0.1878], ["O", 0.6631, 0.1969, 0.1832], ["Al", 0.3775, 0.8695, 0.2045], ["O", 0.2614, 0.0755, 0.7437], ["Al", 0.0501, 0.9265, 0.6856], ["O", 0.5451, 0.873, 0.7133], ["O", 0.9235, 0.3746, 0.4172], ["O", 0.3907, 0.7696, 0.0728], ["O", 0.8934, 0.4184, 0.9581], ["Al", 0.7996, 0.883, 0.0913], ["O", 0.5115, 0.5339, 0.3717], ["O", 0.8647, 0.5751, 0.6727], ["Ta", 0.3642, 0.9282, 0.733], ["O", 0.2631, 0.4259, 0.9013], ["O", 0.8847, 0.1668, 0.3336], ["O", 0.4666, 0.3027, 0.7806], ["O", 0.0468, 0.9239, 0.3105], ["Ta", 0.5324, 0.1588, 0.4488], ["O", 0.0117, 0.38, 0.6646], ["O", 0.8507, 0.9786, 0.4219], ["Al", 0.792, 0.3144, 0.9001], ["O", 0.8525, 0.9383, 0.9539], ["O", 0.1942, 0.3593, 0.436], ["Al", 0.5067, 0.5735, 0.5202], ["O", 0.9524, 0.7442, 0.4236], ["O", 0.4891, 0.1199, 0.0791], ["O", 0.6222, 0.5888, 0.6236], ["Ta", 0.3493, 0.455, 0.7674], ["O", 0.284, 0.1782, 0.9506], ["O", 0.6158, 0.082, 0.5677], ["Ta", 0.8685, 0.8518, 0.5157], ["O", 0.5172, 0.0586, 0.3272]]}, "structure_after_r2scan": {"lattice_angstrom": [[11.292, -0.107, -0.183], [-0.107, 11.708, -0.142], [-0.183, -0.142, 11.348]], "sites_fractional": [["Ta", 0.9909, 0.42, 0.0931], ["Al", 0.8933, 0.706, 0.7635], ["O", 0.8288, 0.1745, 0.9903], ["Al", 0.5553, 0.7715, 0.0892], ["O", 0.4891, 0.5089, 0.8414], ["O", 0.0746, 0.1662, 0.5471], ["Ta", 0.0115, 0.0674, 0.4109], ["Ta", 0.8364, 0.1597, 0.1632], ["Ta", 0.0013, 0.229, 0.6878], ["O", 0.0829, 0.8262, 0.1181], ["Al", 0.9964, 0.7878, 0.2582], ["O", 0.6687, 0.8232, 0.001], ["O", 0.3585, 0.7718, 0.7899], ["O", 0.3494, 0.8086, 0.3353], ["O", 0.3511, 0.9473, 0.9247], ["O", 0.5622, 0.6324, 0.1448], ["O", 0.111, 0.3242, 0.0637], ["O", 0.4713, 0.0697, 0.7572], ["O", 0.31, 0.5514, 0.2004], ["Ta", 0.3237, 0.329, 0.5107], ["O", 0.74, 0.0068, 0.1579], ["O", 0.2178, 0.7318, 0.5387], ["O", 0.0518, 0.6631, 0.7148], ["Ta", 0.1141, 0.9918, 0.1615], ["O", 0.8622, 0.7895, 0.1825], ["Al", 0.1602, 0.5817, 0.2057], ["O", 0.9276, 0.7197, 0.9123], ["O", 0.4723, 0.7168, 0.5422], ["O", 0.0582, 0.5469, 0.5005], ["O", 0.1802, 0.8719, 0.7345], ["O", 0.957, 0.0499, 0.1415], ["Al", 0.0962, 0.6857, 0.4562], ["Ta", 0.801, 0.2832, 0.4681], ["Al", 0.3725, 0.1852, 0.7209], ["O", 0.4984, 0.3789, 0.1449], ["O", 0.1126, 0.6883, 0.3008], ["Al", 0.3533, 0.0612, 0.0291], ["Al", 0.5673, 0.2568, 0.0885], ["O", 0.7321, 0.7498, 0.7666], ["Al", 0.602, 0.0167, 0.6972], ["Al", 0.2008, 0.7142, 0.7445], ["Ta", 0.4707, 0.5214, 0.2145], ["O", 0.3566, 0.9237, 0.571], ["O", 0.653, 0.2404, 0.3968], ["O", 0.2714, 0.3126, 0.6776], ["O", 0.8861, 0.3219, 0.1692], ["Al", 0.0546, 0.7189, 0.9964], ["O", 0.0292, 0.9529, 0.5396], ["O", 0.4059, 0.4622, 0.5751], ["Al", 0.7295, 0.8677, 0.8633], ["Al", 0.055, 0.429, 0.3998], ["O", 0.7285, 0.0083, 0.7891], ["O", 0.1843, 0.7284, 0.9158], ["O", 0.8654, 0.2168, 0.7924], ["Al", 0.3196, 0.7993, 0.94], ["Al", 0.5732, 0.3847, 0.8508], ["O", 0.0662, 0.5843, 0.0754], ["Al", 0.156, 0.0913, 0.8643], ["Al", 0.6137, 0.7494, 0.6443], ["O", 0.0082, 0.048, 0.782], ["Al", 0.3492, 0.7947, 0.4857], ["O", 0.4248, 0.2906, 0.3892], ["O", 0.9194, 0.8386, 0.6794], ["O", 0.7132, 0.4068, 0.794], ["O", 0.1289, 0.0272, 0.9995], ["O", 0.3906, 0.1789, 0.5618], ["O", 0.1068, 0.2351, 0.8336], ["O", 0.0715, 0.4672, 0.2546], ["O", 0.1267, 0.1082, 0.2968], ["O", 0.2584, 0.5732, 0.7236], ["Al", 0.0075, 0.5336, 0.6463], ["Al", 0.8596, 0.0722, 0.8674], ["O", 0.8621, 0.1848, 0.5775], ["O", 0.7299, 0.3911, 0.5602], ["O", 0.7133, 0.8061, 0.5373], ["O", 0.5375, 0.8947, 0.1812], ["O", 0.297, 0.9862, 0.1568], ["Al", 0.201, 0.2987, 0.9465], ["O", 0.6414, 0.3076, 0.9657], ["Al", 0.7293, 0.494, 0.6715], ["Al", 0.5901, 0.0421, 0.1863], ["O", 0.6711, 0.1955, 0.1844], ["Al", 0.3848, 0.8694, 0.2084], ["O", 0.2569, 0.0765, 0.7464], ["Al", 0.0477, 0.9299, 0.6894], ["O", 0.5465, 0.8752, 0.7146], ["O", 0.9131, 0.3811, 0.4114], ["O", 0.3939, 0.7716, 0.0724], ["O", 0.8987, 0.4132, 0.9558], ["Al", 0.8035, 0.8862, 0.0868], ["O", 0.5133, 0.532, 0.3724], ["O", 0.8611, 0.5725, 0.6799], ["Ta", 0.3603, 0.931, 0.7326], ["O", 0.27, 0.4213, 0.9076], ["O", 0.8922, 0.1681, 0.3362], ["O", 0.4625, 0.3007, 0.781], ["O", 0.0514, 0.9217, 0.3129], ["Ta", 0.5217, 0.1565, 0.4442], ["O", 0.0111, 0.3841, 0.6689], ["O", 0.851, 0.9789, 0.4163], ["Al", 0.7937, 0.3095, 0.8988], ["O", 0.851, 0.9385, 0.9482], ["O", 0.1834, 0.3567, 0.4338], ["Al", 0.5017, 0.5717, 0.522], ["O", 0.9502, 0.7459, 0.4249], ["O", 0.4941, 0.1172, 0.0771], ["O", 0.6203, 0.5897, 0.6261], ["Ta", 0.3461, 0.452, 0.7692], ["O", 0.2848, 0.1762, 0.9592], ["O", 0.6077, 0.0791, 0.561], ["Ta", 0.8656, 0.8551, 0.5117], ["O", 0.5059, 0.0599, 0.3174]]}, "run_times": ["r²SCAN and HSE06 on the channel's crystal in our DFT code (8 atoms): 26 s on 16 vCPUs (Intel Xeon).", "melt and quench of the insulator on the channel with PET-MAD, 10 runs (227 atoms): 922 to 2,918 s each on 16 vCPUs (AMD EPYC).", "r²SCAN relaxation of the stack in our DFT code, 10 runs (227 atoms): 101 to 297 s each on 16 vCPUs (AMD EPYC, Intel Xeon).", "melt, quench and vibrations of the glass with PET-MAD, on its energy's gradient, 6 runs (112 atoms): 3,404 to 3,529 s each on 4 vCPUs (AMD EPYC).", "r²SCAN relaxation of the glass in our DFT code, 6 runs (112 atoms): 133 to 341 s each on 16 vCPUs (AMD EPYC, Intel Xeon).", "levels of the glass in our DFT code, once with HSE06 and twice with dielectric-dependent PBE0, 6 runs (112 atoms): 190 to 817 s each on 16 vCPUs (AMD EPYC, Intel Xeon)."]}